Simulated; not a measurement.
{"formula": "C4H14MnN8O6", "space_group": "P-1", "property": "refractive index and optical absorption", "method": {"name": "r²SCAN+rVV10 by independent particles, moved to HSE06's gap, without excitons, local fields, phonons or spin–orbit coupling", "program": "dft", "known_error": "We have no test on magnets, and in our tests on 54 other crystals with direct gaps over 1.2 eV, it missed the refractive index measured below the gap by 3% on average."}, "notes": ["HSE06 can hold up moments and open a false gap in a compound that is really a metal, as many with one d electron or a mixed valence are.", "The onsets share the error of HSE06's gap. In our tests on eight chalcogenides of divalent manganese, HSE06 missed the measured gap by 0.3 eV on average, and was about 1 eV too narrow in the one oxide.", "Coordinates of k are in the reciprocal axes of the conventional cell.", "The remaining notes are on the crystal's structure and ground state.", "Without a U, the gap in r²SCAN+rVV10 of a compound with moments on an open d shell can be several times too narrow.", "r²SCAN+rVV10 can choose the wrong magnetic order, or give one to a crystal that really has none."], "caution": "Some of these results are doubtful; see the notes after them.", "values": {"refractive_index_at_long_wavelengths": 1.73, "electronic_permittivity": 2.98, "refractive_index_at_589_nm": 1.87, "refractive_index_at_589_nm_by_polarisation": {"at 15° from b": 1.47, "at 27° from c": 1.83, "at 39° from a": 2.24}, "birefringence_at_long_wavelengths": 0.541, "birefringence_at_589_nm": 0.766, "abbe_number": null, "onset_of_direct_absorption_at_1_per_μm_eV": 2.18, "onset_above_band_gap_eV": 0.04, "onset_of_direct_absorption_at_10_per_μm_eV": 3.72, "direct_absorption_at_589_nm_per_μm": 0, "efficiency_of_an_ideal_solar_cell_0.5_μm_thick_by_direct_absorption_percent": 9.9}, "structure": {"cell": {"a": 6.214, "b": 7.186, "c": 7.881, "alpha": 71.02, "beta": 74.94, "gamma": 69.89}, "sites": [["Mn", "1a", 0, 0, 0], ["C", "2i", 0.1387, 0.7059, 0.3706], ["C", "2i", 0.208, 0.1317, 0.555], ["O", "2i", 0.1432, 0.1863, 0.069], ["O", "2i", 0.3572, 0.7915, 0.9362], ["O", "2i", 0.3315, 0.4672, 0.8327], ["N", "2i", 0.0473, 0.1672, 0.7042], ["N", "2i", 0.0989, 0.6667, 0.5517], ["N", "2i", 0.1232, 0.2295, 0.3997], ["N", "2i", 0.4294, 0.0067, 0.5737], ["H", "2i", 0.1466, 0.1966, 0.1912], ["H", "2i", 0.1893, 0.304, 0.9783], ["H", "2i", 0.3049, 0.6398, 0.2959], ["H", "2i", 0.2541, 0.5312, 0.7219], ["H", "2i", 0.3211, 0.5833, 0.8764], ["H", "2i", 0.4703, 0.7364, 0.0187], ["H", "2i", 0.4307, 0.8609, 0.8162]], "relaxed_in": "r²SCAN+rVV10", "starting_structure": "a measured one from the Crystallography Open Database"}, "ground_state": {"method": "r²SCAN+rVV10", "program": "dft", "energy_above_hull_meV_per_atom": 185, "magnetic_order": "ferromagnetic", "kind_of_order_is_decided_in_this_method": false}, "notes_on_the_results": {"notes": ["Every transition is moved up by 1.64 eV, which makes the least direct gap 2.18 eV, as in HSE06. The band gap in HSE06 is 2.14 eV, and without phonons nothing is absorbed between the two.", "The transition across r²SCAN+rVV10's least direct gap, at the zone-boundary point k = (0, 0.5, 0), is forbidden or nearly so: its Kane energy 2|p|²/m is under 0.01 eV. The first transition at that point whose mean Kane energy is 1 eV or more lies 1.57 eV higher.", "Some polarisation reaches 1 per μm at 2.18 eV, and each has done so by 4.91 eV. But they don't all reach it at once until 5.85 eV.", "Up to 9 eV, the mean ε₂, smoothed, has 5 peaks, of which the lowest in energy and the most prominent are 0.51 at 2.3 eV, 7.9 at 3.9 eV, 0.47 at 5.4 eV and 1.3 at 7.5 eV.", "The mean index doesn't rise from 656 nm to 486, where it is 1.81 and 1.80, so it has no Abbe number.", "Sunlight (AM1.5G) offers 11.7 mA/cm² above the band gap of 2.14 eV, of which a film 500 nm thick on a mirror, with no reflection at its front, absorbs 5.9. With only the radiative loss of a perfect absorber with that gap, a film's efficiency would be 9.9%. That is as uncertain as the absorption near the edge.", "The shift exceeds the gap that it corrects, so the strength of the absorption near the edge is uncertain. Where that absorption is strong, the index is uncertain too, even at long wavelengths. In a magnet one shift for all transitions is crude, and those within an ion's own shell, which colour many such crystals, are missing. Local fields would lower the index and the absorption most for light polarised perpendicular to its chains.", "The remaining notes are on the crystal's structure and ground state.", "The magnetic order is undecided, since the lowest states are too close to rank with confidence.", "The gap depends on the order: in r²SCAN+rVV10 and on the same k-points, another state, with opposed spins and no net moment, has a gap that is 0.08 eV wider."]}, "run_times": {"this_property": ["HSE06 single point with band energies (33 atoms, 24 k-points, bands at 6 k-points, spin-polarised): 57 s on 16 vCPUs (AMD EPYC).", "r²SCAN+rVV10 single point with independent-particle optics, 2 runs (33 atoms, 144 k-points, spin-polarised): 72 s (1 k-point for the optics, 45 empty bands) and 19 min (83 empty bands) on 16 vCPUs (AMD EPYC).", "Together these used 5.6 vCPU-hours."]}}